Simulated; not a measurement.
{"formula": "YbOs2Al10", "space_group": "Cmcm", "property": "plasma frequency and Fermi velocity", "method": {"name": "r²SCAN", "program": "The DFT code and BoltzTraP2 26.3.1", "known_error": "In our tests on 28 metals, its plasma frequencies missed the measured ones by 13% in the median and were mostly too high, most of all in the magnets Fe and FeSn, at 1.7 and 2.6 times the measured."}, "notes": ["BoltzTraP2 interpolated the bands from 1547 irreducible k-points. The sums over the Fermi surface are at 300 K, without spin–orbit coupling. The plasma frequency is Drude's, unscreened. All electrons are taken to have one mean free path λ, which isn't calculated. Correlations that make electrons heavier are left out.", "The remaining notes are on the crystal's structure and ground state.", "r²SCAN binds trivalent Yb too weakly, by about 0.6 eV for each Yb atom beyond its usual error, and divalent YbCl₂ by 0.4, in our tests against measurement. It also puts Yb's filled 4f levels too high, which narrows the gap of a compound of divalent Yb or closes it."], "caution": "The crystal's structure or ground state is in some doubt; see the notes after the results.", "structure": {"cell": {"a": 9.055, "b": 10.203, "c": 9.074}, "sites": [["Yb", "4c", 0, 0.1247, 0.25], ["Os", "8d", 0.25, 0.25, 0], ["Al", "8e", 0.2236, 0, 0], ["Al", "8f", 0, 0.1565, 0.5999], ["Al", "8f", 0, 0.3763, 0.0473], ["Al", "8g", 0.1518, 0.6303, 0.25], ["Al", "8g", 0.2234, 0.3644, 0.25]], "relaxed_in": "r²SCAN", "starting_structure": "a measured one from the Crystallography Open Database"}, "values": {"plasma_frequency_eV": 2.03, "rms_fermi_velocity_1e5_m_per_s": 2.45, "resistivity_times_mean_free_path_1e-16_ohm_m2": 32.7, "lowest_plasma_frequency_eV": 1.76, "highest_plasma_frequency_eV": 2.24, "resistivity_times_mean_free_path_along_best_axis_1e-16_ohm_m2": 27.4, "resistivity_times_mean_free_path_along_worst_axis_1e-16_ohm_m2": 43.7}, "ground_state": {"method": "r²SCAN", "program": "dft", "energy_above_hull_meV_per_atom": 0, "magnetic_order": "none"}, "notes_on_the_results": {"notes": ["The plasma frequency is 2.24 eV along c, 2.05 along b and 1.76 along a, with a root mean square of 2.03. On their own k-mesh, these sums have 0.42 states per eV and atom at the Fermi level.", "The resistivity times λ is 27.4 × 10⁻¹⁶ Ω m² along c, 30.9 along b and 43.7 along a, with a harmonic mean of 32.7.", "The remaining notes are on the crystal's structure and ground state.", "Spin–orbit coupling takes the ground state's density of states at the Fermi level from 0.44 to 0.63 per eV per atom. So large a change may come from a sharp peak, and is then unreliable."]}, "run_times": {"this_property": ["r²SCAN single point with band energies, 10 runs (26 atoms, 108 k-points): from 24 s (bands at 42 k-points) to 2.4 min (bands at 774 k-points) on 16 vCPUs (AMD EPYC), summing to 11 min.", "BoltzTraP2, band interpolation and Boltzmann transport, 5 runs (26 atoms, 19 bands): from 3 s (42 irreducible k-points) to 17 s (1,547 irreducible k-points) on 4 vCPUs (AMD EPYC), summing to 33 s.", "Together these used 3.0 vCPU-hours."]}}